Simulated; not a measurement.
{"formula": "Ca2YZrAs4", "space_group": "P2/m", "property": "electric field gradients and quadrupole couplings", "method": {"name": "r²SCAN", "program": "dft", "known_error": "In our tests on 74 crystals, 83 quadrupole couplings of various elements lay typically 10% from the measured ones, and within 25% four times in five, though small ones can be far off."}, "notes": ["The gradients are for atoms at rest. Vzz is the tensor's principal value of largest size. A coupling is the size of eQVzz/h, for the isotope's tabulated quadrupole moment Q (Stone, IAEA, INDC(NDS)-0833, 2021). A site's number counts its element's sites in the structure's order."], "caution": "Some of these results are doubtful; see the notes after them.", "values": {"sites": {"Ca1": {"Vzz_1e21_V_per_m2": -0.23, "asymmetry": 0.29, "isotope": "43Ca", "quadrupole_coupling_size_MHz": 0.232, "highest_NQR_line_MHz": 0.049}, "Ca2": {"Vzz_1e21_V_per_m2": -0.22, "asymmetry": 0.5, "isotope": "43Ca", "quadrupole_coupling_size_MHz": 0.221, "highest_NQR_line_MHz": 0.046}, "Y": {"Vzz_1e21_V_per_m2": 0.74, "asymmetry": 0.74}, "Zr": {"Vzz_1e21_V_per_m2": -1.56, "asymmetry": 0.6, "isotope": "91Zr", "quadrupole_coupling_size_MHz": 6.65, "highest_NQR_line_MHz": 1.88}, "As1": {"Vzz_1e21_V_per_m2": 2.06, "asymmetry": 0.55, "Vzz_axis": "along its bonds to Ca and Zr", "isotope": "75As", "quadrupole_coupling_size_MHz": 15.5, "highest_NQR_line_MHz": 8.13}, "As2": {"Vzz_1e21_V_per_m2": -2.62, "asymmetry": 0.53, "Vzz_axis": "towards a neighbouring Ca", "isotope": "75As", "quadrupole_coupling_size_MHz": 19.7, "highest_NQR_line_MHz": 10.3}}}, "structure": {"cell": {"a": 7.049, "b": 4.047, "c": 7.221, "beta": 108.73}, "sites": [["Ca", "1a", 0, 0, 0], ["Ca", "1e", 0.5, 0.5, 0], ["Y", "1f", 0, 0.5, 0.5], ["Zr", "1g", 0.5, 0, 0.5], ["As", "2m", 0.256, 0, 0.7332], ["As", "2n", 0.2679, 0.5, 0.2723]], "relaxed_in": "r²SCAN", "starting_structure": "a calculated one from the Alexandria database"}, "ground_state": {"method": "r²SCAN", "program": "dft", "energy_above_hull_meV_per_atom": 58, "magnetic_order": "none"}, "notes_on_the_results": {"notes": ["By Löwdin's projections, As1's p orbital along the axis of Vzz holds 1.34 electrons, and the two across it 1.35 each on average; As2's p orbital along the axis of Vzz holds 1.36 electrons, and the two across it 1.34 each on average. These counts move charge from anions to cations, so they compare only between sites with like neighbours, and to about 0.03 electron. In our tests an imbalance of under 0.2 electron followed the gradient poorly.", "At Ca1, Ca2, Y and Zr, a coarser mesh of k-points may change the gradient by up to a quarter, or by 0.04 × 10²¹ V/m² where it is small."]}, "run_times": {"this_property": ["r²SCAN single point with electric field gradients, 2 runs (8 atoms): 21 s (960 k-points) and 37 s (1,920 k-points) on 16 vCPUs (AMD EPYC).", "r²SCAN single point (8 atoms, 420 k-points): 15 s on 16 vCPUs (AMD EPYC).", "Together these used 19 vCPU-minutes."]}}